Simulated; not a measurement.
{"formula": "RbNa2SbS4", "space_group": "I-42m", "property": "relaxed structure and formation energy", "method": {"name": "r²SCAN+rVV10", "program": "dft"}, "notes": ["A learned potential took the relaxation's first steps, and DFT finished it. No distortion of lower symmetry was looked for, except any that an order of spins or orbitals brings, so the crystal may be unstable against one.", "The values with spin–orbit coupling rest on a further run, with no atom moved. All the others leave it out.", "The hull is built from a list of measured and predicted phases of these elements, in the same method. Most of those were relaxed by a learned potential and then loosely by DFT, which in a few left the potential's cell as it was.", "The formation energy is relative to bcc Rb, bcc Na, rhombohedral Sb and orthorhombic S₈.", "Our list of phases has no other structure of this formula, so none was compared.", "The gap in r²SCAN+rVV10 is typically 20 to 30% too narrow, by our tests."], "values": {"formation_energy_eV_per_atom": -1.0, "energy_above_hull_meV_per_atom": 0, "cohesive_energy_eV_per_atom": 3.27, "band_gap_eV": 2.73, "gap_is_direct": true, "least_direct_gap_eV": 2.73, "density_g_per_cm3": 2.85, "volume_Å3_per_atom": 27.77, "magnetic_order": "none", "formation_energy_with_spin_orbit_eV_per_atom": -0.998, "band_gap_with_spin_orbit_eV": 2.72, "least_direct_gap_with_spin_orbit_eV": 2.72, "dimensions_of_bonding": 3, "is_polar": false, "nearest_neighbours_Å": {"Sb–S": 2.34, "Na–S": 2.76, "Rb–S": 3.44}, "neighbours": {"Rb": "8 S (4 at 3.44 and 4 at 3.51 Å) [RbS₈ triangular dodecahedron]", "Na": "4 S at 2.76 Å [NaS₄, with angles of 95 and 146°]", "Sb": "4 S at 2.34 Å [SbS₄ tetrahedron]", "S": "1 Sb at 2.34 Å, 2 Na at 2.76 Å and 2 Rb at 3.44 and 3.51 Å"}, "lowest_mixture_of_other_formulas": [{"formula": "Na3SbS4", "space_group": "P-42_1c", "share_of_atoms": 0.667, "formation_energy_eV_per_atom": -0.943}, {"formula": "Rb3SbS4", "space_group": "Pnma", "share_of_atoms": 0.333, "formation_energy_eV_per_atom": -1.087, "structure_is_from": "the Materials Project"}], "energy_above_that_mixture_meV_per_atom": -9}, "structure": {"cell": {"a": 7.254, "c": 8.441}, "sites": [["Rb", "2a", 0, 0, 0], ["Na", "4d", 0, 0.5, 0.25], ["Sb", "2b", 0, 0, 0.5], ["S", "8i", 0.1896, 0.1896, 0.3456]], "relaxed_in": "r²SCAN+rVV10", "before_relaxation": {"source": "a calculated one, made by putting other elements into a structure from the Materials Project or the Crystallography Open Database and relaxing it with the learned potential PET-OMat", "space_group": "I-42m", "cell": {"a": 7.328, "c": 8.834}, "sites": [["Rb", "2a", 0, 0, 0], ["Na", "4d", 0, 0.5, 0.25], ["Sb", "2b", 0, 0, 0.5], ["S", "8i", 0.1882, 0.1882, 0.3483]]}}, "notes_on_the_results": {"notes": ["Through its 4 S, Na shares corners with 4 Na (Na–S–Na 137°) and 4 Sb. Through its 4 S, Sb shares corners with 8 Na. That count leaves out Rb.", "The relaxed crystal is itself among the listed phases, one from our own calculations.", "No moments survive from a start with parallel spins.", "The band gap is direct, at the zone-boundary point k = (0, 0, 1). Here k is in the reciprocal axes of the conventional cell."], "on_the_method": {"known_error": "On compounds with a large volume per atom in our tests, it missed measured formation enthalpies by 0.06 eV per atom and volumes by 1.7% on average. Its competing phases and elements may have used any of our builds. Put on one zero, their energies agreed within 0.13 meV per atom in nine of ten, but about one magnetic run in fifty ended in another state."}}, "run_times": {"relaxation_and_ground_state": ["r²SCAN+rVV10 single point, 3 runs (8 atoms): from 5 s (3×3×3 k-mesh) to 13 s (192 k-points) on 4 vCPUs (Intel Xeon), summing to 27 s.", "r²SCAN+rVV10 relaxation (8 atoms, 75 k-points, 5 steps): 12 s on 4 vCPUs (Intel Xeon).", "r²SCAN+rVV10 single point with band energies, 2 runs (8 atoms, 75 k-points): 12 s (bands at 3 k-points) and 17 s (bands at 36 k-points) on 4 vCPUs (Intel Xeon).", "r²SCAN+rVV10+SOC single point with band energies (8 atoms, 3×3×3 k-mesh, bands at 9 k-points): 11 s on 4 vCPUs (AMD EPYC).", "Together these used 5.3 vCPU-minutes."]}}